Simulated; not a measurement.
{"series": "on amorphous SiO₂ with 4.1 OH per nm²: first GaL₃ binds at O–H and loses L as HL; and in this step the grafted group loses L as HL to another O–H", "what_changes": "the ligand L", "about": "These values are gathered from the members' own records, and the series may have further members that aren't given here. A pair of members is compared in the methods that have both. The methods disagree on it if two put it in opposite orders, each by more than any stated margin, and it's otherwise too close to tell if one is within that margin. Signs are counted likewise. A percentage is null where the mean size is within the margin. Agreement between methods doesn't show that they're right.", "quantities": [{"quantity": "the barrier from the lowest earlier minimum on the surface to the saddle, in eV", "methods_and_checks": ["Plane-wave PAW DFT on slabs in the DFT code, with no zero-point terms. A learned potential proposed the structures, r²SCAN+rVV10 converged them, and any other method is a single point on those. This sort of step missed our check against measurements. Against 4 measured apparent activation energies, of silanes with silica's OH and of water with Al–CH₃, with zero-point terms added, r²SCAN+rVV10 was off by 0.27 eV on average (31% of their mean size), and too low in 2. On the same structures the error was 0.26 eV (30%) in HSE06-D3(BJ), 0.28 eV (33%) in rev-vdW-DF2, 0.48 eV (56%) in RPBE. Of 5 differences over 0.3 eV between those cases, r²SCAN+rVV10 had the right sign in 3, and was off by 0.45 eV (55%) on average. One reference was measured in supercritical CO₂, and one is our slope through two measured rates. No barrier of a metal precursor, or on a nitride, was checked. As a rough test of energies, one molecule's ligand exchanges in r²SCAN+rVV10 released this share of a whole cycle's measured heat, which includes the film's condensation: 72% for Al₂O₃. RPBE has no dispersion term, so can put a state that dispersion binds, as it does a large adsorbed molecule, far too high. The methods' agreement is therefore also counted without it. A value “on a cluster” is a hybrid's on the slab, corrected to the named method on a cluster that is cut from it, and so isn't independent of that hybrid's."], "members": [{"member": "Et", "note": "Its first exchange was kept to paired silanols, and so may be at another site than that exchange's own record has. It lies at whichever site of one amorphous patch its own search chose, so a difference from another member can be that of their sites.", "r²SCAN+rVV10": 1.03, "CCSD(T) on a cluster": 1.23, "HSE06-D3(BJ)": 1.09, "rev-vdW-DF2": 1.02, "RPBE": 1.15, "ωB97M-V": 1.22}, {"member": "Me", "note": "Its first exchange was kept to paired silanols, and so may be at another site than that exchange's own record has. It lies at whichever site of one amorphous patch its own search chose, so a difference from another member can be that of their sites.", "r²SCAN+rVV10": 1.25, "CCSD(T) on a cluster": 1.43, "HSE06-D3(BJ)": 1.29, "rev-vdW-DF2": 1.24, "RPBE": 1.24, "ωB97M-V": 1.42}], "agreement": {"margin": 0.03, "all methods but CCSD(T) on a cluster and RPBE": {"on_each_member's_sign": {"agree": 2, "disagree": 0}, "on_each_pair's_order": {"agree": 1, "disagree": 0}}, "all methods": {"on_each_member's_sign": {"agree": 2, "disagree": 0}, "on_each_pair's_order": {"agree": 1, "disagree": 0}}, "HSE06-D3(BJ) against r²SCAN+rVV10": {"on_each_member's_sign": {"agree": 2, "disagree": 0}, "on_each_pair's_order": {"agree": 1, "disagree": 0}, "mean_difference": 0.05, "mean_absolute_difference_as_percent_of_the_mean_size": 4.4, "mean_absolute_difference_in_changes_between_members_as_percent_of_their_mean_size": 9.1}, "rev-vdW-DF2 against r²SCAN+rVV10": {"on_each_member's_sign": {"agree": 2, "disagree": 0}, "on_each_pair's_order": {"agree": 1, "disagree": 0}, "mean_difference": -0.01, "mean_absolute_difference_as_percent_of_the_mean_size": 0.9, "mean_absolute_difference_in_changes_between_members_as_percent_of_their_mean_size": 0.0}, "ωB97M-V against r²SCAN+rVV10": {"on_each_member's_sign": {"agree": 2, "disagree": 0}, "on_each_pair's_order": {"agree": 1, "disagree": 0}, "mean_difference": 0.18, "mean_absolute_difference_as_percent_of_the_mean_size": 15.8, "mean_absolute_difference_in_changes_between_members_as_percent_of_their_mean_size": 9.1}, "CCSD(T) on a cluster against r²SCAN+rVV10": {"on_each_member's_sign": {"agree": 2, "disagree": 0}, "on_each_pair's_order": {"agree": 1, "disagree": 0}, "mean_difference": 0.19, "mean_absolute_difference_as_percent_of_the_mean_size": 16.7, "mean_absolute_difference_in_changes_between_members_as_percent_of_their_mean_size": 9.1}, "RPBE against r²SCAN+rVV10": {"on_each_member's_sign": {"agree": 2, "disagree": 0}, "on_each_pair's_order": {"agree": 1, "disagree": 0}, "mean_difference": 0.055, "mean_absolute_difference_as_percent_of_the_mean_size": 5.7, "mean_absolute_difference_in_changes_between_members_as_percent_of_their_mean_size": 59.1}}}, {"quantity": "the largest rise on the whole way from the reactants to the products, any desorption included, in eV", "methods_and_checks": ["Plane-wave PAW DFT on slabs in the DFT code, with no zero-point terms. A learned potential proposed the structures, r²SCAN+rVV10 converged them, and any other method is a single point on those. This sort of step missed our check against measurements. Against 4 measured apparent activation energies, of silanes with silica's OH and of water with Al–CH₃, with zero-point terms added, r²SCAN+rVV10 was off by 0.27 eV on average (31% of their mean size), and too low in 2. On the same structures the error was 0.26 eV (30%) in HSE06-D3(BJ), 0.28 eV (33%) in rev-vdW-DF2, 0.48 eV (56%) in RPBE. Of 5 differences over 0.3 eV between those cases, r²SCAN+rVV10 had the right sign in 3, and was off by 0.45 eV (55%) on average. One reference was measured in supercritical CO₂, and one is our slope through two measured rates. No barrier of a metal precursor, or on a nitride, was checked. As a rough test of energies, one molecule's ligand exchanges in r²SCAN+rVV10 released this share of a whole cycle's measured heat, which includes the film's condensation: 72% for Al₂O₃. RPBE has no dispersion term, so can put a state that dispersion binds, as it does a large adsorbed molecule, far too high. The methods' agreement is therefore also counted without it. A value “on a cluster” is a hybrid's on the slab, corrected to the named method on a cluster that is cut from it, and so isn't independent of that hybrid's."], "members": [{"member": "Et", "note": "Its first exchange was kept to paired silanols, and so may be at another site than that exchange's own record has. It lies at whichever site of one amorphous patch its own search chose, so a difference from another member can be that of their sites.", "r²SCAN+rVV10": 1.03, "CCSD(T) on a cluster": 1.23, "HSE06-D3(BJ)": 1.09, "rev-vdW-DF2": 1.02, "RPBE": 1.15, "ωB97M-V": 1.22}, {"member": "Me", "note": "Its first exchange was kept to paired silanols, and so may be at another site than that exchange's own record has. It lies at whichever site of one amorphous patch its own search chose, so a difference from another member can be that of their sites.", "r²SCAN+rVV10": 1.25, "CCSD(T) on a cluster": 1.43, "HSE06-D3(BJ)": 1.29, "rev-vdW-DF2": 1.24, "RPBE": 1.24, "ωB97M-V": 1.42}], "agreement": {"margin": 0.03, "all methods but CCSD(T) on a cluster and RPBE": {"on_each_member's_sign": {"agree": 2, "disagree": 0}, "on_each_pair's_order": {"agree": 1, "disagree": 0}}, "all methods": {"on_each_member's_sign": {"agree": 2, "disagree": 0}, "on_each_pair's_order": {"agree": 1, "disagree": 0}}, "HSE06-D3(BJ) against r²SCAN+rVV10": {"on_each_member's_sign": {"agree": 2, "disagree": 0}, "on_each_pair's_order": {"agree": 1, "disagree": 0}, "mean_difference": 0.05, "mean_absolute_difference_as_percent_of_the_mean_size": 4.4, "mean_absolute_difference_in_changes_between_members_as_percent_of_their_mean_size": 9.1}, "rev-vdW-DF2 against r²SCAN+rVV10": {"on_each_member's_sign": {"agree": 2, "disagree": 0}, "on_each_pair's_order": {"agree": 1, "disagree": 0}, "mean_difference": -0.01, "mean_absolute_difference_as_percent_of_the_mean_size": 0.9, "mean_absolute_difference_in_changes_between_members_as_percent_of_their_mean_size": 0.0}, "ωB97M-V against r²SCAN+rVV10": {"on_each_member's_sign": {"agree": 2, "disagree": 0}, "on_each_pair's_order": {"agree": 1, "disagree": 0}, "mean_difference": 0.18, "mean_absolute_difference_as_percent_of_the_mean_size": 15.8, "mean_absolute_difference_in_changes_between_members_as_percent_of_their_mean_size": 9.1}, "CCSD(T) on a cluster against r²SCAN+rVV10": {"on_each_member's_sign": {"agree": 2, "disagree": 0}, "on_each_pair's_order": {"agree": 1, "disagree": 0}, "mean_difference": 0.19, "mean_absolute_difference_as_percent_of_the_mean_size": 16.7, "mean_absolute_difference_in_changes_between_members_as_percent_of_their_mean_size": 9.1}, "RPBE against r²SCAN+rVV10": {"on_each_member's_sign": {"agree": 2, "disagree": 0}, "on_each_pair's_order": {"agree": 1, "disagree": 0}, "mean_difference": 0.055, "mean_absolute_difference_as_percent_of_the_mean_size": 5.7, "mean_absolute_difference_in_changes_between_members_as_percent_of_their_mean_size": 59.1}}}, {"quantity": "the reaction energy, in eV", "methods_and_checks": ["Plane-wave PAW DFT on slabs in the DFT code, with no zero-point terms. A learned potential proposed the structures, r²SCAN+rVV10 converged them, and any other method is a single point on those. This sort of step missed our check against measurements. Against 4 measured apparent activation energies, of silanes with silica's OH and of water with Al–CH₃, with zero-point terms added, r²SCAN+rVV10 was off by 0.27 eV on average (31% of their mean size), and too low in 2. On the same structures the error was 0.26 eV (30%) in HSE06-D3(BJ), 0.28 eV (33%) in rev-vdW-DF2, 0.48 eV (56%) in RPBE. Of 5 differences over 0.3 eV between those cases, r²SCAN+rVV10 had the right sign in 3, and was off by 0.45 eV (55%) on average. One reference was measured in supercritical CO₂, and one is our slope through two measured rates. No barrier of a metal precursor, or on a nitride, was checked. As a rough test of energies, one molecule's ligand exchanges in r²SCAN+rVV10 released this share of a whole cycle's measured heat, which includes the film's condensation: 72% for Al₂O₃. RPBE has no dispersion term, so can put a state that dispersion binds, as it does a large adsorbed molecule, far too high. The methods' agreement is therefore also counted without it. A value “on a cluster” is a hybrid's on the slab, corrected to the named method on a cluster that is cut from it, and so isn't independent of that hybrid's."], "members": [{"member": "Et", "note": "Its first exchange was kept to paired silanols, and so may be at another site than that exchange's own record has. It lies at whichever site of one amorphous patch its own search chose, so a difference from another member can be that of their sites.", "r²SCAN+rVV10": -0.29, "CCSD(T) on a cluster": -0.3, "HSE06-D3(BJ)": -0.27, "rev-vdW-DF2": -0.34, "RPBE": -0.73, "ωB97M-V": -0.26}, {"member": "Me", "note": "Its first exchange was kept to paired silanols, and so may be at another site than that exchange's own record has. It lies at whichever site of one amorphous patch its own search chose, so a difference from another member can be that of their sites.", "r²SCAN+rVV10": -0.15, "HSE06-D3(BJ)": -0.13, "rev-vdW-DF2": -0.17, "RPBE": -0.46, "ωB97M-V": -0.17}], "agreement": {"margin": 0.03, "all methods but CCSD(T) on a cluster and RPBE": {"on_each_member's_sign": {"agree": 2, "disagree": 0}, "on_each_pair's_order": {"agree": 1, "disagree": 0}}, "all methods": {"on_each_member's_sign": {"agree": 2, "disagree": 0}, "on_each_pair's_order": {"agree": 1, "disagree": 0}}, "HSE06-D3(BJ) against r²SCAN+rVV10": {"on_each_member's_sign": {"agree": 2, "disagree": 0}, "on_each_pair's_order": {"agree": 1, "disagree": 0}, "mean_difference": 0.02, "mean_absolute_difference_as_percent_of_the_mean_size": 9.1, "mean_absolute_difference_in_changes_between_members_as_percent_of_their_mean_size": 0.0}, "rev-vdW-DF2 against r²SCAN+rVV10": {"on_each_member's_sign": {"agree": 2, "disagree": 0}, "on_each_pair's_order": {"agree": 1, "disagree": 0}, "mean_difference": -0.035, "mean_absolute_difference_as_percent_of_the_mean_size": 15.9, "mean_absolute_difference_in_changes_between_members_as_percent_of_their_mean_size": 21.4}, "ωB97M-V against r²SCAN+rVV10": {"on_each_member's_sign": {"agree": 2, "disagree": 0}, "on_each_pair's_order": {"agree": 1, "disagree": 0}, "mean_difference": 0.005, "mean_absolute_difference_as_percent_of_the_mean_size": 11.4, "mean_absolute_difference_in_changes_between_members_as_percent_of_their_mean_size": 35.7}, "RPBE against r²SCAN+rVV10": {"on_each_member's_sign": {"agree": 2, "disagree": 0}, "on_each_pair's_order": {"agree": 1, "disagree": 0}, "mean_difference": -0.375, "mean_absolute_difference_as_percent_of_the_mean_size": 170.5, "mean_absolute_difference_in_changes_between_members_as_percent_of_their_mean_size": 92.9}}}]}